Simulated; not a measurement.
{"formula": "RbK2AsO4", "space_group": "I-42m", "property": "relaxed structure and formation energy", "method": {"name": "r²SCAN", "program": "dft", "known_error": "On oxides and halides in our tests, it missed measured formation enthalpies by 0.07 eV per atom and volumes by 1% on average. Its competing phases and elements may have used any of our builds. Put on one zero, their energies agreed within 0.13 meV per atom in nine of ten, but about one magnetic run in fifty ended in another state."}, "notes": ["The hull is built from a list of measured and predicted phases of these elements, in the same method. Most of those were relaxed by a learned potential and then loosely by DFT, which in a few left the potential's cell as it was.", "The formation energy is relative to bcc Rb, bcc K, black As (not its usual form) and O₂ molecules.", "Our list of phases has no other structure of this formula, so none was compared.", "The gap in r²SCAN is typically 20 to 30% too narrow, by our tests."], "caution": "Some of these results are doubtful; see the notes after them.", "values": {"formation_energy_eV_per_atom": -1.836, "energy_above_hull_meV_per_atom": 36, "cohesive_energy_eV_per_atom": 3.92, "band_gap_eV": 4.09, "gap_is_direct": false, "least_direct_gap_eV": 4.2, "density_g_per_cm3": 3.26, "volume_Å3_per_atom": 19.24, "magnetic_order": "none", "dimensions_of_bonding": 3, "is_polar": false, "nearest_neighbours_Å": {"As–O": 1.7, "K–O": 2.6, "Rb–O": 3.09}, "neighbours": {"Rb": "8 O (4 at 3.09 and 4 at 3.29 Å) [distorted RbO₈ triangular dodecahedron]", "K": "4 O at 2.60 Å [KO₄, with angles of 97 and 139°]", "As": "4 O at 1.70 Å [AsO₄ tetrahedron]", "O": "1 As at 1.70 Å, 2 K at 2.60 Å and 2 Rb at 3.09 and 3.29 Å"}, "shortest_distances_of_other_pairs_Å": {"Rb–K": 3.72, "K–K": 3.72}, "lowest_mixture_of_other_formulas": [{"formula": "K3AsO4", "space_group": "Pnma", "share_of_atoms": 0.667, "formation_energy_eV_per_atom": -1.88, "structure_is_by_analogy": true}, {"formula": "Rb3AsO4", "space_group": "Pnma", "share_of_atoms": 0.333, "formation_energy_eV_per_atom": -1.857, "structure_is_by_analogy": true}], "energy_above_that_mixture_meV_per_atom": 36}, "structure": {"cell": {"a": 6.432, "c": 7.44}, "sites": [["Rb", "2a", 0, 0, 0], ["K", "4d", 0, 0.5, 0.25], ["As", "2b", 0, 0, 0.5], ["O", "8i", 0.1542, 0.1542, 0.3708]], "relaxed_in": "r²SCAN", "before_relaxation": {"source": "a calculated one, made by putting other elements into a structure from the Materials Project or the Crystallography Open Database and relaxing it with the learned potential PET-OMat", "space_group": "I-42m", "cell": {"a": 6.147, "c": 8.93}, "sites": [["Rb", "2a", 0, 0, 0], ["K", "4d", 0, 0.5, 0.25], ["As", "2b", 0, 0, 0.5], ["O", "8i", 0.1656, 0.1656, 0.3916]]}}, "notes_on_the_results": {"notes": ["DFT reaches this structure both by itself and after a learned potential has taken the relaxation's first steps. No distortion of lower symmetry was looked for, except any that an order of spins or orbitals brings, so the crystal may be unstable against one.", "The crystal's relaxation moved far from the starting structure.", "No moments survive from a start with parallel spins.", "The band gap is indirect, from the zone-boundary point k = (0.5, 0.5, 0) to Γ. The least direct gap lies at Γ. Here k is in the reciprocal axes of the conventional cell."]}, "run_times": {"relaxation_and_ground_state": ["The learned potential PET-MAD, first guess at the structure, which DFT may not use (8 atoms): 12 s on 4 vCPUs (AMD EPYC).", "r²SCAN single point, 3 runs (8 atoms): from 11 s (75 k-points, spin-polarised) to 28 s (256 k-points) on 4 vCPUs (Intel Xeon), summing to 57 s.", "r²SCAN relaxation, 3 runs (8 atoms): from 10 s (75 k-points, 5 steps) to 19 s (45 k-points, 2 steps) on 4 vCPUs (Intel Xeon), summing to 43 s.", "r²SCAN single point with band energies, 3 runs (8 atoms, 75 k-points): from 9 s (bands at 10 k-points) to 36 s (bands at 59 k-points) on 4 vCPUs (Intel Xeon), summing to 56 s.", "Together these used 11 vCPU-minutes."]}}